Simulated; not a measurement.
{"formula": "Y8C3Se3S", "space_group": "R-3m", "property": "Bader charges", "method": {"name": "r²SCAN, with Bader's analysis of the density", "program": "our DFT code", "known_error": "In our tests on over 100 crystals, our DFT code's and VASP's mean charges of an element differed by 0.01 e in the median, and by about 0.3 e at most, in perchlorates, where our DFT code's match a calculation with all the electrons."}, "notes": ["Sites are numbered by element in the order of the structure's list, and are given only where an element's atoms differ by 0.05 e or more.", "A Bader charge is not an oxidation state: in a salt it's usually smaller, and in an alloy it also counts how the atoms share the space.", "Our own script averages the atoms' charges, and gives any maximum of the density on a bond between two like atoms of a non-metal or metalloid to those atoms.", "Electrons between the atoms, as in an electride, count as an atom's unless the density has a maximum there."], "values": {"mean_charges_e": {"Y": 1.7, "C": -2.49, "Se": -1.5, "S": -1.58}, "charges_of_unlike_sites_e": {"Y1": 1.83, "Y2": 1.65}, "mean_basin_volumes_Å3": {"Y": 16.5, "C": 23.7, "Se": 31.0, "S": 25.6}}, "structure": {"cell": {"a": 7.585, "c": 19.359}, "sites": [["Y", "6c", 0, 0, 0.2346], ["Y", "18h", 0.1545, 0.8455, 0.0946], ["C", "9d", 0.5, 0, 0.5], ["Se", "9e", 0.5, 0, 0], ["S", "3b", 0, 0, 0.5]], "relaxed_in": "r²SCAN", "starting_structure": "a calculated one from the Alexandria database"}, "ground_state": {"method": "r²SCAN", "program": "our DFT code", "energy_above_hull_meV_per_atom": 10, "magnetic_order": "none"}, "run_times": {"this_property": ["Our DFT code, r²SCAN single point with Bader charges (15 atoms, 7×7×7 k-mesh): 16 s on 16 vCPUs (AMD EPYC)."]}}